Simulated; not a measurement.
{"formula": "Gd7YO12", "space_group": "I2_12_12_1", "property": "vacancy", "of": {"defect": "O vacancy", "site": ["O", "8d", 0.0988, 0.1401, 0.3707], "charge": 0}, "method": {"name": "r²SCAN supercell, relaxed in a fixed cell", "program": "dft", "known_error": "In 25 pure metals the vacancy's energy was 0.3 eV from the measured one on average and up to 1.1 eV off, and O's in twelve oxides 0.8 eV and up to 1.9; no alloy or metallic compound was checked, and of magnetic compounds only two oxides, whose O vacancies were 0.3 and 0.9 eV too high."}, "notes": ["It is in a ferrimagnetic supercell of 80 atoms that repeats every 10.8 Å.", "In the compound the chemical potential of O is at most its element's, and wherever it is lower, the vacancy costs less by as much.", "Only the neutral defect was calculated, though in a crystal with a gap a charged one may cost less.", "An element's sites are numbered in the order in which the structure lists them.", "The remaining notes are on the crystal's structure and ground state.", "The gap in r²SCAN is typically 20 to 30% too narrow, by our tests.", "r²SCAN can choose the wrong magnetic order, or give one to a crystal that really has none."], "caution": "The crystal's structure or ground state is in some doubt; see the notes after the results.", "values": {"formation_energy_with_its_atom_put_in_its_element_eV": 6.79, "the_same_with_no_atom_moved_eV": 6.93, "element_as": "O₂ molecules", "change_of_net_moment_muB": 0.0}, "structure": {"cell": {"a": 10.778, "b": 10.773, "c": 10.782}, "sites": [["Gd", "4a", 0.2183, 0, 0.25], ["Gd", "4a", 0.7194, 0, 0.25], ["Gd", "4b", 0.25, 0.7814, 0], ["Gd", "4c", 0, 0.25, 0.2177], ["Gd", "4c", 0, 0.25, 0.7192], ["Gd", "8d", 0.0003, 0.0013, 0.9992], ["Y", "4b", 0.25, 0.2821, 0], ["O", "8d", 0.0988, 0.1401, 0.3707], ["O", "8d", 0.1013, 0.3574, 0.8716], ["O", "8d", 0.1293, 0.0992, 0.6412], ["O", "8d", 0.1298, 0.4003, 0.1392], ["O", "8d", 0.1407, 0.3711, 0.5994], ["O", "8d", 0.1423, 0.131, 0.098]], "relaxed_in": "r²SCAN", "starting_structure": "a guess, made by putting other elements into another crystal's structure, and relaxing or resizing it with learned potentials"}, "ground_state": {"method": "r²SCAN", "program": "dft", "energy_above_hull_meV_per_atom": 1, "magnetic_order": "ferrimagnetic", "kind_of_order_is_decided_in_this_method": false}, "notes_on_the_results": {"notes": ["Of the sites that DFT relaxed, the cheapest is O1.", "Relaxing moves the nearest atoms: 4 Gd by 0.06 Å outwards on average.", "The crystal's gap in r²SCAN is 3.96 eV, and the vacancy leaves 2.0 electrons in it, about 2.9 eV above the valence band.", "A learned potential (PET-OMat) gave DFT its first guesses, and found no other low minimum by pushing the atoms around this vacancy. Also relaxed: O5, at the same energy (its largest move is Gd's 0.10 Å and its highest filled level lies about 3.0 eV above the valence band); O4, 0.02 eV higher (its largest move is Gd's 0.10 Å and its highest filled level lies about 3.0 eV above the valence band); O2, 0.04 eV higher (its largest move is Y's 0.10 Å and its highest filled level lies about 3.0 eV above the valence band); O3, 0.06 eV higher; O6, 0.07 eV higher.", "The remaining notes are on the crystal's structure and ground state.", "The magnetic order is undecided, since the lowest states are too close to rank with confidence."]}, "run_times": {"this_property": ["The learned potential PET-OMat, relaxations of a supercell with a vacancy (79 atoms, 6 defect positions): 75 s on 16 vCPUs (AMD EPYC).", "r²SCAN relaxation in a fixed cell, 7 runs (4 k-points, spin-polarised): from 55 s (80 atoms, 4 steps) to 2.0 min (79 atoms, 7 steps) on 16 vCPUs (AMD EPYC), summing to 11 min.", "r²SCAN single point, 13 runs (spin-polarised): from 45 s (79 atoms, 4 k-points) to 7.1 min (79 atoms, 3×3×3 k-mesh) on 16 vCPUs (AMD EPYC), summing to 37 min.", "r²SCAN single point (40 atoms, 2×2×2 k-mesh, spin-polarised): 34 s on 4 vCPUs (AMD EPYC).", "Together these used 13 vCPU-hours.", "Its runs, timed or not, include those on the perfect crystal, but not any shared ones behind its element's energy."]}}